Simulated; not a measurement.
{"material": "rutile TiO₂ with 1 Y for Ti and 1 P for Ti in 16 formula units, in the lowest arrangement found, stress-free", "wanted": "its energy against competing phases", "series": ["rutile TiO₂ with 1 M for Ti and 1 P for Ti in 16 formula units, in the lowest arrangement found, stress-free: M changes", "rutile TiO₂ with 1 Y for Ti in 16 formula units, made neutral, in the lowest arrangement found, stress-free: what makes it neutral changes", "rutile TiO₂ with 1 Y for Ti and 1 M for Ti in 16 formula units, in the lowest arrangement found, stress-free: M changes", "rutile TiO₂ with n times 1 Y for Ti and 1 P for Ti, in the lowest arrangement found, stress-free: the share changes"], "method": "Plane-wave PAW DFT in VASP 6.6.1 (a patched build, r10 and r13), at 0 K and without spin, in a neutral periodic cell, Ti₁₄YPO₃₂. It has a cutoff of 600 eV, mostly the GW potentials, a correction for Pulay stress, and 8 k-points, moved a quarter of a step off Γ. The learned potential PET-MAD relaxed all 6 distinct arrangements of the added and missing atoms. It then searched for distortions from 190 shaken starts, and PBEsol relaxed its lowest 5 minima and went on from the lowest. The arrangements had two searches, of which the second and longer favoured symmetric ones, and replaced the first only if PBEsol put it 3 meV per formula unit lower. Each functional relaxed the atoms and the lattice itself, and went on downhill wherever a vibration at Γ was unstable, alone or with a strain, whose stiffness was taken from the learned potential. So only distortions with this cell's period were tried. PBEsol had put another form of the rutile cell, with 3.1% less volume, within 12 meV per formula unit of its own, so r²SCAN+rVV10 and the LDA then relaxed it too. Since the functionals then had different forms of the rutile cell, r²SCAN+rVV10, PBEsol and the LDA each relaxed another functional's form too. That gave no minimum of this phase over 0.5 meV per formula unit below the one that each functional already had, which may be such a form itself. Each functional's values are for the lowest minimum of this phase that it reached, to within 0.5 meV per formula unit, and any force constants that it takes from PBEsol are for PBEsol's own relaxation of that form or of its start. Each other phase has its own search and relaxations, in a cell and on a k-mesh of its own. The α-PbO₂-type cell had no test of its vibrations in DFT. HSE06's energies are for the r²SCAN+rVV10 structures, as PBEsol's on a fine k-mesh plus the hybrid's change from it on a coarse one.", "definitions": "A formula unit is that of the undoped host, TiO₂, with its share of any added or missing atoms. Energies have no zero-point or thermal part, and no surfaces. A cell's framework is the bonds of the cations on Ti's sites, up to 1.3 times each one's mean length. The cell counts as its phase while it keeps most of the ideal framework's bonds, gains few others, and keeps roughly its shape, so it may be tilted, distorted, or rebuilt around a dopant. Coordinations are Hoppe's effective ones.", "known_errors": ["Against measurements, where the first method is judged by marks that were set beforehand.", "The enthalpy from undoped rutile to anatase, brookite and α-PbO₂-type TiO₂, in r²SCAN+rVV10, PBEsol, the LDA and HSE06: 3 changes are off by 169%, 287%, 240% and 305% of their mean size (mark 50%); the sign is right in 0, 0, 0 and 0 of 3 (mark 100%). That misses.", "Every method here puts undoped anatase, brookite and α-PbO₂-type TiO₂ below rutile, though all three are measured to lie above it.", "In four cases, finer k-meshes moved these energies by up to 1.5 meV per formula unit (6% of that difference), and HSE06's by up to 4 meV (1% of that one).", "A doped cell is one arrangement, and not an average over them. So the arrangement, and the cell's shape, can decide the sign of a change, and of a trend with the share.", "The learned potential slightly favours polar forms. Of the first 135 cells that were searched again from another seed, two ended lower, by 1 and 4 meV per formula unit. "], "doubts": ["Some of these results are doubtful; see the notes after them."], "the anatase phase's energy over the rutile one's, in meV per formula unit": {"r²SCAN+rVV10": -6.2, "PBEsol": -61.1, "LDA": -26.5, "HSE06": -89.1, "methods_agree_on_the_sign": "yes"}, "the α-PbO₂-type phase's energy over the rutile one's, in meV per formula unit": {"r²SCAN+rVV10": -54.2, "PBEsol": -41.5, "LDA": -48.0, "HSE06": -26.8, "methods_agree_on_the_sign": "yes"}, "changes": {"from": "rutile TiO₂, stress-free", "the anatase phase's energy over the rutile one's, in meV per formula unit": {"r²SCAN+rVV10": -1.9, "PBEsol": 1.7, "LDA": 8.1, "HSE06": 2.2, "methods_agree_on_the_sign": "no"}, "the α-PbO₂-type phase's energy over the rutile one's, in meV per formula unit": {"r²SCAN+rVV10": -27.6, "PBEsol": -19.1, "LDA": -19.5, "HSE06": -20.6, "methods_agree_on_the_sign": "yes"}}, "each_phase_in_r²SCAN+rVV10": {"rutile": {"space_group": "P1", "a_b_c_A": [4.633, 4.654, 2.973], "volume_per_formula_unit_A3": 32.05, "mean_bond_A_and_coordination": {"Ti": [1.941, 5.5], "Y": [2.218, 5.9], "P": [1.544, 4.0]}, "framework's_bonds": {"ideal": 96, "lost": 3, "new": 0}, "largest_shift_from_an_ideal_site_A": 0.78, "HSE06_gap_eV": 3.6}, "anatase": {"space_group": "Pm", "a_b_c_A": [3.707, 3.86, 9.778], "volume_per_formula_unit_A3": 34.98, "mean_bond_A_and_coordination": {"Ti": [1.936, 5.6], "Y": [2.196, 5.3], "P": [1.556, 4.0]}, "framework's_bonds": {"ideal": 96, "lost": 2, "new": 0}, "largest_shift_from_an_ideal_site_A": 0.64, "HSE06_gap_eV": 3.65}, "α-PbO₂-type": {"space_group": "P1", "a_b_c_A": [4.57, 5.563, 4.887], "volume_per_formula_unit_A3": 31.06, "mean_bond_A_and_coordination": {"Y": [2.248, 6.1], "Ti": [1.931, 5.3], "P": [1.556, 4.0]}, "framework's_bonds": {"ideal": 96, "lost": 2, "new": 2}, "largest_shift_from_an_ideal_site_A": 0.75, "HSE06_gap_eV": 4.29}}, "notes_on_the_results": {"doubts": ["The rutile cell ends in another form in the LDA than in r²SCAN+rVV10 and PBEsol, so their values are for different structures, in which some distances differ by about 3.2 Å or more, even at one volume.", "The α-PbO₂-type cell is partly rebuilt, since its framework has 2 bonds that the ideal phase lacks."]}, "run_times": ["a search with the learned potential PET-MAD, 3 runs (48 atoms): 185 to 401 s each on 16 vCPUs (AMD EPYC).", "a search with the learned potential PET-MAD, 3 runs (48 atoms): 344 to 397 s each on 32 vCPUs (AMD EPYC, Intel Xeon).", "PBEsol relaxation in VASP, 19 runs (48 atoms): 135 to 1,237 s each on 32 vCPUs (AMD EPYC, Intel Xeon).", "PBEsol forces on displaced atoms in VASP, 45 runs (48 atoms): 911 to 4,331 s each on 32 vCPUs (AMD EPYC, Intel Xeon).", "r²SCAN+rVV10 relaxation in VASP, 9 runs (48 atoms): 766 to 3,161 s each on 32 vCPUs (AMD EPYC, Intel Xeon).", "PBEsol permittivity and Born charges by perturbation theory in VASP, 4 runs (48 atoms): 2,837 to 4,810 s each on 32 vCPUs (AMD EPYC, Intel Xeon).", "r²SCAN+rVV10 forces on displaced atoms in VASP, 18 runs (48 atoms): 767 to 2,296 s each on 32 vCPUs (AMD EPYC, Intel Xeon).", "LDA relaxation in VASP, 8 runs (48 atoms): 286 to 1,291 s each on 32 vCPUs (AMD EPYC, Intel Xeon).", "LDA forces on displaced atoms in VASP, 17 runs (48 atoms): 176 to 1,877 s each on 32 vCPUs (AMD EPYC, Intel Xeon).", "r²SCAN+rVV10 relaxation under constant forces in VASP, 4 runs (48 atoms): 1,976 to 2,952 s each on 32 vCPUs (AMD EPYC).", "r²SCAN+rVV10 levels on a fine mesh in VASP (48 atoms): 1,244 s on 32 vCPUs (AMD EPYC).", "PBEsol relaxation under constant forces in VASP, 2 runs (48 atoms): 1,030 to 1,087 s each on 32 vCPUs (Intel Xeon).", "PBEsol levels on a fine mesh in VASP, 4 runs (48 atoms): 965 to 1,310 s each on 32 vCPUs (AMD EPYC).", "LDA permittivity and Born charges by perturbation theory in VASP (48 atoms): 2,788 s on 32 vCPUs (AMD EPYC).", "LDA relaxation under constant forces in VASP (48 atoms): 1,020 s on 32 vCPUs (AMD EPYC).", "LDA levels on a fine mesh in VASP (48 atoms): 986 s on 32 vCPUs (AMD EPYC).", "HSE06 single point in VASP, 3 runs (48 atoms): 1,197 to 1,915 s each on 32 vCPUs (AMD EPYC, Intel Xeon).", "dielectric-dependent hybrid single point in VASP (48 atoms): 1,620 s on 32 vCPUs (Intel Xeon)."]}